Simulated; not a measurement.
{"material": "amorphous SiO₂/largely crystalline HfO₂ with an oxide layer of 50% Rb and 50% Tb", "family": "dipole layers between amorphous silica and largely crystalline hafnia", "design": {"dopant": "Rb", "codopant": "Tb", "share": 50}, "added_cations_1e14_per_cm2": {"Rb": 3.63, "Tb": 3.63}, "method": "Learned potentials made this structure. NEP89 quenched the two films, and PET-MAD relaxed them, and then, with every mass set to 25 u, melted the middle of the stack at 5000 K, held it at 3200 K for 4.5 ps, cooled it to 1400 K in 9 ps and then to 100 K, and relaxed it. r²SCAN in our DFT code at 500 eV (PAW, Γ point, dipole correction) then relaxed it for up to 12 steps, towards 0.12 eV/Å. Atoms tagged 0 stayed where the potentials put them, and those tagged 2 moved as one body. The undoped stacks' and crystalline oxides' values were calculated beforehand in our DFT code, with the same PAW files. A threshold shift is the vacuum step of a blank, which is the same stack with a layer of HfO₂, less this stack's. The learned potential is poor for open 4f shells, so it melted Y in place of Tb, and only the DFT relaxation tells the two apart. There Tb is trivalent, with its 4f electrons held in the core, so their levels are left out of the gap.", "check_against_measurements": "This method missed its check: for six elements, differences between mean shifts were 0.32 V off, where 0.25 was allowed and predicting no change gives 0.44. That supports a large change's direction, and not its size. The other quantities are unchecked. No measured shift was compared for Rb. No measured shift was compared for Tb.", "limits": "There is no silicon channel, gate metal or fixed charge, and the layer was put at the interface by hand. The potentials have no explicit long-range electrostatics. PET-MAD's energies favour large dipoles more than r²SCAN's do, so it probably exaggerates differences between layers. The slab's free faces can set its gap. The melt's height is fixed by an assumed volume for each oxide, which the added thickness mostly repeats.", "note": "This is one small glass. Its step scatters from glass to glass by 0.6 to 1.2 V, depending on the layer, so only the mean of many is a prediction. A state's shares are as our DFT code divides it among the atoms, and another division would give other shares.", "caution": "Some of these results are doubtful; see the notes after them.", "zero_of_the_shifts": "The blank only adds HfO₂ to HfO₂, which should shift nothing, yet its vacuum step lies 0.26 ± 0.05 V from that of the stack with no layer, for an unknown cause. So the zero of these shifts is unsure by about that much, and those from the blank were mostly more negative than the measured ones.", "threshold_shift_of_all_cells_V": {"mean": -1.155, "standard_error": 0.095, "cells": 125, "mean_from_the_stack_with_no_layer": -0.887}, "r2SCAN": {"vacuum_step_hafnia_less_silica_eV": 1.337, "slab_gap_eV": 2.664, "highest_filled_state_shares": {"O": 0.96, "Si": 0.0, "Hf": 0.04, "Rb": 0.0, "Tb": 0.0}, "lowest_empty_state_shares": {"O": 0.68, "Si": 0.19, "Hf": 0.0, "Rb": 0.01, "Tb": 0.11}, "threshold_shift_V": -2.706, "largest_force_left_eV_per_angstrom": 0.11, "dopants": {"Rb": {"effective_coordination_number": 6.17, "oxygen_bond_angstrom": 2.953, "share_of_its_oxygens_on_Si": 0.76, "share_of_its_oxygens_on_Hf": 0.43}, "Tb": {"effective_coordination_number": 5.01, "oxygen_bond_angstrom": 2.247, "share_of_its_oxygens_on_Si": 0.64, "share_of_its_oxygens_on_Hf": 0.5}}, "Si_O_Si_bridges": 40, "oxygens_on_one_Si": 17, "O_O_bonds": 0}, "structure_from_the_learned_potentials": {"cell_angstrom": [10.5, 10.5, 29.0], "elements": "O O Si O O O O Si Si O O Si O O O Si O O Si Si Si O O Si O O O Si O O Si Si O O O O O Si Si O O O Si Si O O Si O O Si O O O O O O O O O Si O Si Si O O O O Si Si O O Si Hf O O O Hf Hf O O O Hf O Hf O Hf Hf O O Hf Hf O O O O Hf O O O O Hf Hf O Hf Hf O O O O O O O O O Hf Hf Hf Hf O O O O O Hf O O Hf O O O O Hf O O O Hf Hf O O O Hf O O O O O O O Rb O Tb Rb Tb Rb Tb O O O Tb Rb", "tags": "1000101110101100011011011111001100111011010100010001010111100101000010001122121211112122222221222112121221121122111212221221111111121222112212211111111111111111", "positions_angstrom": [[10.276, 10.07, 10.67], [0.514, 7.755, 7.886], [7.578, 5.099, 5.925], [5.448, 2.96, 7.279], [10.266, 7.727, 12.037], [6.96, 9.418, 5.708], [2.413, 1.184, 15.568], [0.812, 0.844, 15.868], [2.596, 0.579, 9.329], [1.35, 4.02, 5.34], [0.375, 1.547, 17.315], [0.034, 3.964, 6.325], [1.263, 1.456, 9.561], [5.95, 4.091, 11.763], [3.249, 5.728, 5.571], [6.077, 6.374, 8.178], [7.47, 6.648, 5.351], [10.028, 6.323, 9.857], [10.208, 1.018, 9.965], [3.808, 7.034, 6.335], [6.678, 9.371, 12.182], [9.452, 2.086, 10.851], [5.039, 7.69, 5.506], [8.614, 4.653, 13.635], [1.461, 5.798, 11.674], [5.962, 1.575, 10.382], [7.235, 9.97, 10.637], [5.207, 4.882, 10.566], [6.71, 7.757, 7.612], [0.316, 5.029, 7.516], [6.129, 0.232, 9.58], [4.034, 9.246, 10.839], [4.504, 6.445, 7.709], [2.979, 3.756, 7.412], [9.338, 5.268, 12.258], [3.045, 0.049, 10.829], [8.703, 3.08, 13.418], [4.164, 3.02, 8.236], [10.394, 6.231, 11.553], [7.011, 5.065, 13.831], [4.05, 3.232, 5.088], [2.049, 6.122, 9.208], [5.555, 2.891, 5.673], [3.722, 0.446, 16.323], [9.461, 0.794, 8.519], [3.743, 1.508, 8.644], [9.966, 0.881, 6.989], [4.983, 9.523, 9.549], [0.534, 10.145, 6.677], [2.902, 4.169, 5.82], [2.411, 9.718, 8.416], [6.122, 6.013, 9.767], [6.595, 4.036, 5.16], [10.437, 1.609, 14.785], [0.008, 2.388, 6.713], [5.041, 9.161, 12.114], [6.189, 2.435, 13.731], [3.955, 5.657, 11.219], [3.013, 7.98, 10.848], [0.559, 6.25, 8.527], [9.084, 4.483, 5.759], [5.827, 3.979, 13.457], [1.488, 8.949, 7.33], [4.54, 3.888, 9.517], [8.576, 0.774, 6.179], [6.12, 1.372, 5.497], [6.996, 5.216, 7.46], [7.029, 0.372, 6.434], [2.64, 6.403, 10.702], [2.605, 8.134, 6.444], [6.599, 0.377, 8.058], [6.583, 7.89, 5.987], [6.444, 0.808, 15.221], [3.111, 9.225, 20.316], [6.56, 5.601, 23.904], [1.64, 0.353, 22.098], [4.408, 4.041, 19.779], [2.752, 9.1, 22.38], [0.612, 9.487, 18.793], [9.417, 3.851, 21.9], [8.219, 2.161, 19.938], [4.356, 0.393, 19.688], [4.709, 10.39, 15.058], [9.567, 3.782, 19.771], [4.117, 2.103, 23.868], [3.702, 3.706, 15.971], [0.165, 0.349, 23.485], [4.17, 0.353, 21.904], [9.366, 2.102, 23.86], [2.754, 2.102, 22.389], [8.001, 5.6, 22.376], [9.364, 5.605, 23.855], [6.561, 9.096, 23.905], [2.961, 2.044, 20.277], [1.308, 2.101, 23.912], [5.416, 0.347, 23.489], [4.168, 3.85, 21.905], [7.264, 7.174, 17.567], [7.085, 0.033, 13.229], [6.887, 3.848, 22.097], [1.851, 5.521, 17.358], [5.415, 7.347, 23.482], [0.596, 9.752, 15.853], [5.415, 3.848, 23.49], [8.003, 2.099, 22.382], [5.464, 5.886, 19.749], [0.62, 4.26, 18.503], [1.638, 3.85, 22.099], [3.005, 5.498, 20.327], [3.716, 5.572, 16.513], [9.415, 7.349, 21.893], [6.888, 0.349, 22.095], [5.233, 8.712, 19.087], [1.742, 3.916, 15.945], [6.841, 2.312, 18.377], [0.163, 3.85, 23.488], [1.782, 2.356, 18.649], [2.751, 5.602, 22.382], [1.307, 5.603, 23.906], [9.419, 0.354, 21.897], [7.213, 9.759, 16.269], [4.166, 7.348, 21.898], [6.56, 2.097, 23.908], [3.917, 7.383, 19.827], [5.417, 2.252, 19.93], [0.325, 2.18, 20.002], [1.535, 8.649, 17.353], [8.313, 5.42, 20.215], [5.839, 4.037, 18.113], [4.416, 4.295, 14.131], [7.606, 2.014, 16.46], [0.162, 7.35, 23.48], [0.78, 6.941, 16.56], [1.634, 7.351, 22.088], [4.118, 9.098, 23.855], [8.001, 9.099, 22.374], [6.959, 9.095, 18.195], [8.433, 3.969, 18.049], [6.885, 7.35, 22.087], [1.309, 9.097, 23.905], [7.114, 5.568, 18.631], [9.367, 9.101, 23.85], [4.116, 5.603, 23.86], [3.196, 3.724, 18.168], [8.094, 9.371, 19.783], [4.801, 1.896, 16.327], [2.566, 7.167, 18.387], [6.036, 0.453, 18.399], [1.17, 3.123, 12.88], [7.541, 8.052, 12.212], [9.776, 0.239, 19.736], [1.425, 9.665, 13.114], [7.55, 1.923, 11.939], [9.012, 7.838, 15.138], [8.946, 8.468, 10.531], [3.264, 9.38, 16.696], [3.237, 0.895, 18.034], [9.391, 5.048, 14.966], [9.515, 3.154, 16.071], [5.05, 7.564, 15.229]]}, "structure_after_r2SCAN": {"cell_angstrom": [10.5, 10.5, 29.0], "elements": "O O Si O O O O Si Si O O Si O O O Si O O Si Si Si O O Si O O O Si O O Si Si O O O O O Si Si O O O Si Si O O Si O O Si O O O O O O O O O Si O Si Si O O O O Si Si O O Si Hf O O O Hf Hf O O O Hf O Hf O Hf Hf O O Hf Hf O O O O Hf O O O O Hf Hf O Hf Hf O O O O O O O O O Hf Hf Hf Hf O O O O O Hf O O Hf O O O O Hf O O O Hf Hf O O O Hf O O O O O O O Rb O Tb Rb Tb Rb Tb O O O Tb Rb", "tags": "1000101110101100011011011111001100111011010100010001010111100101000010001122121211112122222221222112121221121122111212221221111111121222112212211111111111111111", "positions_angstrom": [[10.277, 10.175, 10.724], [0.514, 7.755, 7.886], [7.578, 5.099, 5.925], [5.448, 2.96, 7.279], [10.317, 7.77, 11.97], [6.96, 9.418, 5.708], [2.333, 1.233, 15.341], [0.738, 0.912, 15.72], [2.594, 0.582, 9.326], [1.35, 4.02, 5.34], [0.362, 1.601, 17.187], [0.034, 3.964, 6.325], [1.271, 1.48, 9.513], [5.998, 4.11, 11.672], [3.249, 5.728, 5.571], [6.077, 6.374, 8.178], [7.47, 6.648, 5.351], [10.023, 6.331, 9.821], [10.218, 1.086, 9.955], [3.808, 7.034, 6.335], [6.692, 9.423, 12.155], [9.473, 2.218, 10.755], [5.039, 7.69, 5.506], [8.545, 4.76, 13.555], [1.437, 5.794, 11.641], [5.919, 1.606, 10.337], [7.224, 10.008, 10.601], [5.203, 4.91, 10.536], [6.71, 7.757, 7.612], [0.316, 5.029, 7.516], [6.104, 0.248, 9.572], [4.036, 9.251, 10.825], [4.504, 6.445, 7.709], [2.979, 3.756, 7.412], [9.223, 5.375, 12.155], [3.047, 0.057, 10.816], [8.686, 3.195, 13.326], [4.164, 3.02, 8.236], [10.376, 6.257, 11.522], [6.932, 5.125, 13.774], [4.05, 3.232, 5.088], [2.055, 6.132, 9.189], [5.555, 2.891, 5.673], [3.659, 0.552, 16.135], [9.461, 0.794, 8.519], [3.743, 1.508, 8.644], [9.966, 0.881, 6.989], [4.971, 9.528, 9.524], [0.534, 10.145, 6.677], [2.902, 4.169, 5.82], [2.411, 9.718, 8.416], [6.125, 6.039, 9.756], [6.595, 4.036, 5.16], [10.342, 1.679, 14.66], [0.008, 2.388, 6.713], [5.06, 9.173, 12.08], [6.192, 2.483, 13.626], [3.951, 5.676, 11.187], [3.004, 7.992, 10.838], [0.559, 6.25, 8.527], [9.084, 4.483, 5.759], [5.794, 4.013, 13.359], [1.488, 8.949, 7.33], [4.526, 3.925, 9.485], [8.576, 0.774, 6.179], [6.12, 1.372, 5.497], [6.996, 5.216, 7.46], [7.029, 0.372, 6.434], [2.625, 6.412, 10.695], [2.605, 8.134, 6.444], [6.599, 0.377, 8.058], [6.583, 7.89, 5.987], [6.42, 0.937, 15.148], [3.144, 9.413, 20.083], [6.587, 5.793, 23.689], [1.668, 0.545, 21.883], [4.42, 4.226, 19.573], [2.779, 9.292, 22.165], [0.584, 9.503, 18.672], [9.445, 4.044, 21.685], [8.243, 2.347, 19.768], [4.351, 0.575, 19.482], [4.704, 10.472, 14.934], [9.578, 3.957, 19.594], [4.145, 2.295, 23.653], [3.6, 3.778, 15.767], [0.193, 0.542, 23.27], [4.198, 0.546, 21.689], [9.394, 2.295, 23.644], [2.782, 2.295, 22.174], [8.029, 5.792, 22.161], [9.392, 5.798, 23.64], [6.589, 9.288, 23.69], [2.985, 2.224, 20.042], [1.336, 2.293, 23.697], [5.444, 0.539, 23.274], [4.196, 4.042, 21.69], [7.298, 7.347, 17.381], [7.091, 0.108, 13.16], [6.915, 4.04, 21.882], [1.851, 5.657, 17.18], [5.442, 7.54, 23.268], [0.503, 9.827, 15.718], [5.443, 4.041, 23.275], [8.031, 2.292, 22.167], [5.474, 6.07, 19.531], [0.606, 4.387, 18.274], [1.666, 4.043, 21.884], [3.012, 5.668, 20.092], [3.618, 5.674, 16.159], [9.443, 7.542, 21.678], [6.915, 0.541, 21.88], [5.23, 8.852, 18.808], [1.637, 3.94, 15.792], [6.858, 2.495, 18.23], [0.19, 4.043, 23.273], [1.777, 2.528, 18.454], [2.779, 5.795, 22.167], [1.335, 5.795, 23.691], [9.447, 0.547, 21.682], [7.263, 9.893, 16.093], [4.193, 7.54, 21.683], [6.588, 2.289, 23.694], [3.932, 7.56, 19.623], [5.433, 2.431, 19.732], [0.352, 2.366, 19.821], [1.479, 8.731, 17.194], [8.333, 5.609, 20.001], [5.844, 4.209, 17.913], [4.317, 4.275, 13.886], [7.593, 2.181, 16.313], [0.19, 7.542, 23.265], [0.718, 7.028, 16.402], [1.662, 7.543, 21.873], [4.146, 9.291, 23.64], [8.029, 9.292, 22.159], [6.977, 9.27, 18.025], [8.432, 4.127, 17.874], [6.913, 7.542, 21.872], [1.337, 9.29, 23.69], [7.131, 5.74, 18.436], [9.394, 9.293, 23.635], [4.144, 5.795, 23.645], [3.205, 3.895, 17.942], [8.077, 9.57, 19.621], [4.728, 2.025, 16.101], [2.622, 7.289, 18.137], [6.024, 0.631, 18.165], [1.193, 3.101, 12.83], [7.583, 8.121, 12.174], [9.819, 0.402, 19.537], [1.552, 9.576, 13.17], [7.568, 1.98, 11.881], [8.973, 7.968, 14.994], [8.983, 8.534, 10.5], [3.168, 9.496, 16.49], [3.211, 1.039, 17.811], [9.344, 5.205, 14.845], [9.548, 3.317, 15.974], [5.102, 7.705, 15.268]]}, "notes_on_the_results": {"known_limit": "Where our DFT code holds a lanthanide's 4f shell in the core, it uses pslibrary's PAW files with an added f projector. That projector was set by agreement with VASP, so a repeat in VASP isn't wholly independent. "}, "run_times": ["melt and quench of 2 cells with the learned potential PET-MAD, 64 runs (160 atoms): 2,003 to 4,885 s each on 4 vCPUs (AMD EPYC, Intel Xeon).", "r²SCAN relaxation in our DFT code, 125 runs (160 atoms): 117 to 984 s each on 16 vCPUs (AMD EPYC, Intel Xeon).", "HSE06 single point in our DFT code, 4 runs (160 atoms): 508 to 634 s each on 16 vCPUs (AMD EPYC)."]}